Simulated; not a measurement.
{"formula": "La8Cu7O19", "space_group": "C2/c", "property": "electric field gradients and quadrupole couplings", "method": {"name": "r²SCAN", "program": "dft", "known_error": "In our tests on 74 crystals, none a known magnet or with a U, 83 quadrupole couplings lay typically 10% from the measured ones, but small ones can be far off, and in four salts with nearly degenerate d orbitals Fe's Mössbauer splittings were mostly 1.6 to 3 times too large."}, "notes": ["The gradients are for atoms at rest. Vzz is the tensor's principal value of largest size. A coupling is the size of eQVzz/h, for the isotope's tabulated quadrupole moment Q (Stone, IAEA, INDC(NDS)-0833, 2021). A site's number counts its element's sites in the structure's order.", "The remaining notes are on the crystal's structure and ground state.", "r²SCAN can choose the wrong magnetic order, or give one to a crystal that really has none."], "caution": "Some of these results are doubtful; see the notes after them.", "structure": {"cell": {"a": 13.846, "b": 3.76, "c": 34.525, "beta": 99.69}, "sites": [["La", "8f", 0.0531, 0.0063, 0.4233], ["La", "8f", 0.0635, 0.0302, 0.6824], ["La", "8f", 0.1822, 0.0235, 0.7884], ["La", "8f", 0.1989, 0.4542, 0.1066], ["Cu", "4e", 0, 0.4738, 0.25], ["Cu", "8f", 0.0873, 0.3712, 0.5228], ["Cu", "8f", 0.1202, 0.478, 0.3581], ["Cu", "8f", 0.2347, 0.495, 0.9692], ["O", "4e", 0, 0.9735, 0.25], ["O", "8f", 0.0455, 0.445, 0.1282], ["O", "8f", 0.0487, 0.4736, 0.97], ["O", "8f", 0.062, 0.4758, 0.3036], ["O", "8f", 0.1124, 0.0644, 0.5682], ["O", "8f", 0.1205, 0.0228, 0.8579], ["O", "8f", 0.1623, 0.4628, 0.2306], ["O", "8f", 0.1787, 0.4918, 0.4137], ["O", "8f", 0.2213, 0.0396, 0.6646], ["O", "8f", 0.2364, 0.4944, 0.5276]], "relaxed_in": "r²SCAN", "starting_structure": "a calculated one from the Materials Project"}, "values": {"sites": {"La1": {"Vzz_1e21_V_per_m2": 17.3, "asymmetry": 0.86, "isotope": "139La", "quadrupole_coupling_size_MHz": 86.1, "highest_NQR_line_MHz": 17.0}, "La2": {"Vzz_1e21_V_per_m2": -13.8, "asymmetry": 0.36, "isotope": "139La", "quadrupole_coupling_size_MHz": 68.7, "highest_NQR_line_MHz": 14.5}, "La3": {"Vzz_1e21_V_per_m2": -15.6, "asymmetry": 0.25, "isotope": "139La", "quadrupole_coupling_size_MHz": 77.9, "highest_NQR_line_MHz": 16.6}, "La4": {"Vzz_1e21_V_per_m2": -14.3, "asymmetry": 0.69, "isotope": "139La", "quadrupole_coupling_size_MHz": 71.0, "highest_NQR_line_MHz": 14.5}, "Cu1": {"Vzz_1e21_V_per_m2": -9.66, "asymmetry": 0.05, "Vzz_axis": "at 90° to its shortest bond (to O)", "isotope": "63Cu", "quadrupole_coupling_size_MHz": 51.4, "highest_NQR_line_MHz": 25.7}, "Cu2": {"Vzz_1e21_V_per_m2": -6.94, "asymmetry": 0.53, "isotope": "63Cu", "quadrupole_coupling_size_MHz": 36.9, "highest_NQR_line_MHz": 19.3}, "Cu3": {"Vzz_1e21_V_per_m2": -10.3, "asymmetry": 0.11, "Vzz_axis": "at 90° to its shortest bond (to O)", "isotope": "63Cu", "quadrupole_coupling_size_MHz": 54.8, "highest_NQR_line_MHz": 27.4}, "Cu4": {"Vzz_1e21_V_per_m2": -8.22, "asymmetry": 0.1, "Vzz_axis": "at 79° to its shortest bond (to O)", "isotope": "63Cu", "quadrupole_coupling_size_MHz": 43.7, "highest_NQR_line_MHz": 21.9}, "O1": {"Vzz_1e21_V_per_m2": 8.32, "asymmetry": 0.44, "isotope": "17O", "quadrupole_coupling_size_MHz": 5.15, "highest_NQR_line_MHz": 1.49}, "O2": {"Vzz_1e21_V_per_m2": -2.03, "asymmetry": 0.08, "isotope": "17O", "quadrupole_coupling_size_MHz": 1.26, "highest_NQR_line_MHz": 0.376}, "O3": {"Vzz_1e21_V_per_m2": -5.36, "asymmetry": 0.42, "isotope": "17O", "quadrupole_coupling_size_MHz": 3.32, "highest_NQR_line_MHz": 0.964}, "O4": {"Vzz_1e21_V_per_m2": 8.54, "asymmetry": 0.37, "isotope": "17O", "quadrupole_coupling_size_MHz": 5.28, "highest_NQR_line_MHz": 1.54}, "O5": {"Vzz_1e21_V_per_m2": 6.68, "asymmetry": 0.39, "isotope": "17O", "quadrupole_coupling_size_MHz": 4.14, "highest_NQR_line_MHz": 1.21}, "O6": {"Vzz_1e21_V_per_m2": 8.61, "asymmetry": 0.39, "isotope": "17O", "quadrupole_coupling_size_MHz": 5.33, "highest_NQR_line_MHz": 1.55}, "O7": {"Vzz_1e21_V_per_m2": -2.14, "asymmetry": 0.12, "isotope": "17O", "quadrupole_coupling_size_MHz": 1.32, "highest_NQR_line_MHz": 0.396}, "O8": {"Vzz_1e21_V_per_m2": 9.4, "asymmetry": 0.16, "isotope": "17O", "quadrupole_coupling_size_MHz": 5.82, "highest_NQR_line_MHz": 1.74}, "O9": {"Vzz_1e21_V_per_m2": -1.9, "asymmetry": 0.4, "isotope": "17O", "quadrupole_coupling_size_MHz": 1.18, "highest_NQR_line_MHz": 0.343}, "O10": {"Vzz_1e21_V_per_m2": 4.5, "asymmetry": 0.49, "isotope": "17O", "quadrupole_coupling_size_MHz": 2.78, "highest_NQR_line_MHz": 0.801}}}, "ground_state": {"method": "r²SCAN", "program": "dft", "energy_above_hull_meV_per_atom": 31, "magnetic_order": "antiferromagnetic"}, "notes_on_the_results": {"notes": ["By Löwdin's projections, Cu1's d orbitals hold 9.32 electrons, and dxy + dx²−y² − (dxz + dyz)/2 − dz² is −0.53, with z along the axis of Vzz; Cu3's d orbitals hold 9.32 electrons, and dxy + dx²−y² − (dxz + dyz)/2 − dz² is −0.52, with z along the axis of Vzz; Cu4's d orbitals hold 9.34 electrons, and dxy + dx²−y² − (dxz + dyz)/2 − dz² is −0.51, with z along the axis of Vzz. These counts move charge from anions to cations, so they compare only between sites with like neighbours, and to about 0.03 electron. A positive imbalance makes Vzz more positive, but uneven p orbitals, which aren't counted, often outweigh it.", "The gradients are those of the magnetic state, whose order, uneven filling of the orbitals or slight distortion can give a site a gradient or an asymmetry that the structure's symmetry forbids. Where it makes a site's atoms differ, the largest is given. Vzz runs from −6.94 to −6.72 at Cu2 and from −8.22 to −7.96 at Cu4. An NQR line leaves out the hyperfine field of that order, which would split it.", "Where the asymmetry is near 1, Vzz's sign and axis say little.", "The remaining notes are on the crystal's structure and ground state.", "Without a U, the gap in r²SCAN of a compound with moments on an open d shell can be several times too narrow."]}, "run_times": {"this_property": ["r²SCAN single point with electric field gradients (136 atoms, 30 k-points, spin-polarised): 15 min on 32 vCPUs (AMD EPYC).", "r²SCAN single point (136 atoms, 30 k-points, spin-polarised): 19 min on 32 vCPUs (AMD EPYC).", "Together these used 18 vCPU-hours."]}}